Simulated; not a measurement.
{"formula": "Mg2SnGeN4", "space_group": "Pmn2_1", "property": "point defect", "of": {"defect": "Sn on Ge's site"}, "method": {"name": "HSE06 supercell at one k-point, with the atoms held where r²SCAN left them after a search in PBEsol, and corrected for its size", "program": "VASP 6.6.1, with our DFT code for the band gap and the permittivities, and pydefect 0.10.1 for the correction", "known_error": "This sort of defect wasn't checked systematically, but donors' levels deeper than 0.1 eV were 0.3 eV from measured ones on average, and anion vacancies' 0.5 eV."}, "notes": ["Charges from +2 to −2 were calculated, in a supercell of 64 atoms whose images lie 10.3 Å apart. There, at one mean-value k-point, away from Γ, VASP relaxed 17 defect structures with PBEsol, and then, with r²SCAN, the best at each charge that the defect held. A relaxation stops, often at its first step in the second functional, once it is predicted to gain under 4 meV more in the first or 8 meV in the second, and that gain is counted. One that runs out of steps may have up to 50 meV left. The size correction (after Kumagai and Oba) uses a static permittivity of 7.9 to 9.9 by axis.", "An electron that might trap itself beside it wasn't sought. Only the nearest neighbours are listed, so longer bonds may be left out.", "The remaining notes are on the crystal's structure and ground state.", "The gap in r²SCAN is typically 20 to 30% too narrow, by our tests."], "caution": "Some of these results are doubtful; see the notes after them.", "values": {"host_band_gap_eV": 2.73, "stable_charges": null, "transition_levels": [{"charges": "+1/0", "above_valence_band_eV": null, "below_conduction_band_eV": null}]}, "structure": {"cell": {"a": 6.532, "b": 5.856, "c": 5.329}, "sites": [["Mg", "4b", 0.249, 0.1658, 0], ["Sn", "2a", 0, 0.3462, 0.4962], ["Ge", "2a", 0, 0.6665, 0.9935], ["N", "2a", 0, 0.364, 0.1066], ["N", "2a", 0, 0.6693, 0.6445], ["N", "4b", 0.2337, 0.824, 0.1063]], "relaxed_in": "r²SCAN", "starting_structure": "a calculated one from the Alexandria database"}, "ground_state": {"method": "r²SCAN", "program": "our DFT code", "energy_above_hull_meV_per_atom": 19, "magnetic_order": "none"}, "notes_on_the_results": {"notes": ["VASP then ran HSE06 on two of the defect's structures and on the perfect cell, with the atoms held. Those are the states that were stable in r²SCAN or might become so, and the hybrid hasn't tested any other charge. The valence-band top is the perfect cell's highest level, moved by r²SCAN's step from its k-point to the true top, and the gap of 2.7 eV is HSE06's by our DFT code. These values leave out spin–orbit coupling, which hardly changes the ground state's gap.", "The study in r²SCAN has these doubts. A hole traps itself beside it by 0.17 eV, and in the perfect crystal by perhaps 0.19 eV, so the defect hardly binds it, and the energy and levels at a charge of +1 aren't counted. The hybrid ran only on its structures, so a level beside a charge of +1 isn't settled here either.", "As the Fermi level rises through the gap, the defect's charge seems to go from +1 to 0. (+1/0) isn't settled, and came out 0.02 eV above the valence-band top and 2.72 eV below the conduction-band bottom. No negative state was found to be stable in the gap.", "Counting from the valence-band top, the study from r²SCAN's energies, in the same gap, has (+1/0) at 0.18 eV. That study's energy at a charge of +1 isn't plain r²SCAN's, whose self-interaction tends to spread a carrier. The trapped hole's energy is taken from its orbital, as calculated in the same structure without that carrier. Not all of that study's levels are settled.", "At a charge of 0, it has 4 N at 2.04 Å, where Ge had 4 N at 1.87 Å. At a charge of +1, with one unpaired electron and 73% of the atoms' spin on three N, it has 4 N at 2.03 to 2.07 Å, where Ge had 4 N at 1.87 Å.", "HSE06 often makes so wide a gap too narrow, by a few tenths of an eV or, in the widest, by over 2 eV, so levels may lie further from one edge or both than is given, and one just inside the true gap may be missed."]}, "run_times": {"this_property": ["Our DFT code, r²SCAN single point (16 atoms, 48 k-points): 11 s on 4 vCPUs (AMD EPYC).", "Our DFT code, HSE06 single point with band energies (16 atoms, 54 k-points, bands at 2 k-points): 1.7 min on 16 vCPUs (AMD EPYC).", "Our DFT code, r²SCAN single point with band energies (16 atoms, 108 k-points, bands at 4 k-points): 14 s on 4 vCPUs (AMD EPYC).", "Our DFT code, r²SCAN DFPT Γ-point phonons, permittivity and Born charges with their ground state (16 atoms, 72 k-points, further k-points of its own for the field's response): 74 s on 16 vCPUs (AMD EPYC).", "pydefect, finite-size charge corrections, 18 runs: 2 to 4 s each on 4 vCPUs (Intel Xeon), summing to 41 s.", "Its runs, timed or not, include those on the perfect crystal, and the semilocal search for the defect's structures."]}}